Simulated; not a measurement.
{"step": "Ni(tmeda)Cl2* → Ni(CH3N(CH2)CH2CH2N(CH3)CH3)Cl2* + H*", "covered_by": "Cl*, 10 in the cell, or 6.1 a nm²", "abbreviations": {"tmeda": "tetramethylethylenediamine, C6H16N2"}, "face": "NiAl(110)", "about": "Part of a network of reactions for the thermal atomic layer deposition of NiAl on itself. The slab was cut from the crystal at rev-vdW-DF2's lattice (a = 2.881 Å), and is 6.2 Å thick, with its lowest 50% of atoms held and Al and Ni outermost. In rev-vdW-DF2 it had the lowest surface energy of 8 endings of 5 low-index faces that aren't polar, each in its smallest cell, at chemical potentials midway between those of the film's equilibria with its two neighbouring solids. In rev-vdW-DF2's tests of this slab with Cl, CO and an adatom, a finer k-mesh than the energies' moved an energy of adsorption by up to 0.02 eV (1.2%), a wider cell (where the site was the same) by 0.01 eV (1.1%), and more held layers by 0.04 eV (2.9%), where the percentages are of those energies' mean size.", "method": "Plane-wave PAW DFT in our DFT code. rev-vdW-DF2 made the structures and vibrations, from starts that learned potentials proposed, and r²SCAN+rVV10, optB88-vdW and RPBE are single points on those structures. optB88-vdW is close kin to rev-vdW-DF2, so their agreement shows little. RPBE has no dispersion, so it binds large fragments too weakly, to the slab and to each other. A star marks what is adsorbed. Energies are electronic, with no zero-point energy unless they say so. PET-MAD ran with D3 dispersion. The slab is Al56Ni56, with its lowest 56 atoms held, in a cell of 1.64 nm² by 27.5 Å, with a dipole correction. Its k-mesh is 2×2 shifted for structures and 3×3 for energies, which are extrapolated from a Gaussian smearing of 0.2 eV. Each energy had a search for lower electronic states. rev-vdW-DF2's also tested for a magnet, and the other methods have spin only where it found one. In a bond or a structure the slab's atoms are marked (s) and the layer's (l), and z is from the slab's highest atom under the layer alone. Atoms count as bonded within 1.22 times the sum of their covalent radii plus 0.1 Å, and hollows of different stacking aren't told apart. Wavenumbers are with the slab held still, so by the reduced mass the stretch of a bond to one of its atoms is too low, by up to about half where that atom is much the lighter. The layer is held still too, so the stretch of a heavy atom's bond to one of its light atoms can be several times too low. The layer's copies are spectators, and whatever the equation names is added to them. Every structure has that same count, which stay whole on the slab but are arranged anew, and its energy is taken against the layer alone, as its own search arranged it, which needn't be the lowest way. What is added can squeeze the spectators into the rest of a small cell, which can cost more than on a wide face at this coverage. Only a metal atom that is added, bare or in a complex, may bond to spectators, and not if one of its ligands is their like. Any other bond to one counts as another species, and so as another step. Whether such a layer would form, or last at a process's temperature, isn't tested here. Each reactant and product is at its lowest found, in a cell of its own with the whole layer. But Ni(tmeda)Cl2* was sought by landing the free molecule, so a lower form may lie behind a barrier. A path may pass through such a form, and the values still count from the given one.", "the_layer_alone_in_rev-vdW-DF2": {"copies_by_their_bonds": {"Cl to 2 Al and 1 Ni": 5, "Cl to 1 Al and 1 Ni": 4, "Cl to 1 Al and 2 Ni": 1}}, "search": "The learned potential PET-MAD began 18 scans and 40 guesses with the bonds half made, tried tops in 80 further arrangements of the spectators, and refined the lowest. DFT tried 1 of its lowest paths, and a lower one may exist. Moves between sites, of the spectators too, are taken to be faster than the step.", "known_errors": ["Against 15 barriers of small molecules on Ru, Rh, Ir and NiAl, derived from measurements (three are those of functionals that match molecular beams, one of them RPBE), the mean absolute error was 0.41 eV (46% of the mean size) in rev-vdW-DF2, 0.50 (55%) in r²SCAN+rVV10, 0.35 (39%) in optB88-vdW and 0.16 (18%) in RPBE. On average rev-vdW-DF2 put the 7 from the gas 0.56 eV (77%) too low, the 5 splittings on the surface 0.29 eV (31%) too low and the 3 recombinations 0.28 eV (22%) too high. In rev-vdW-DF2, 29 differences between them of over 0.2 eV (0.87 on average) were 58% off, and 86% had the right sign. So rev-vdW-DF2 missed our pass mark (0.2 eV and 25%, with differences under 50% off and 85% right in sign). RPBE met it. Trends between faces are barely tested. No measured case had a halogen, a precursor or a large ligand, or was on Mo or a silicide.", "In all 26 whole reactions that were checked against tabulated enthalpies (of metal halides, carbonyls and RuO₄), all four methods put the way from the gaseous precursor to the film too far uphill, by a mean 1.6 to 1.9 eV a molecule (47% to 57% of the mean size). Their spread doesn't show this error, and how it's shared among the steps is unknown.", "That check is of clean faces. Among spectators only two values were checked, water's binding among O on Ru and CO's barrier to burning among O on Rh (with 0.44 of a layer, against the measured 0.5), and the mean absolute error was 0.18 eV (20% of the mean size) in rev-vdW-DF2, 0.33 (37%) in r²SCAN+rVV10, 0.18 (21%) in optB88-vdW and 0.27 (30%) in RPBE. These are too few for a pass.", "A lower arrangement may exist. A fragment that is no step's reactant has seldom had such a start.", "Of 161 random states and tops on covered faces, a search twice as long from another seed found one lower by over 0.1 eV for 29 (18%), by 1.12 eV at most, and only a higher one for 25. It found one for 1 of the 2 that had none.", "In 14 random cases with no spin in the narrower cells, VASP's r²SCAN+rVV10 gave the saddles' heights over their two ends within 0.008 eV of this program's on average (1.0% of their mean size), and 0.04 eV at worst."], "outcome": "The top is a saddle that was converged on DFT's forces, with a negative curvature along its mode. DFT relaxations from its two sides gave the structures before and after it. Those could stop at 0.05 eV/Å, so either may be a shelf and no true minimum.", "top_above_the_reactants_eV": {"covered": {"rev-vdW-DF2": 1.25, "r²SCAN+rVV10": 1.24, "optB88-vdW": 1.36, "RPBE": 1.46, "range": "0.22 eV, 17% of their mean size (0.12 eV without RPBE)"}, "clean": {"rev-vdW-DF2": 1.34, "r²SCAN+rVV10": 1.31, "optB88-vdW": 1.43, "RPBE": 1.69}}, "top_above_the_free_molecule_eV": {"covered": {"rev-vdW-DF2": -0.58, "r²SCAN+rVV10": -0.24, "optB88-vdW": -0.73, "RPBE": 1.52, "range": "2.25 eV, 293% of their mean size (0.49 eV without RPBE)", "signs": "differ, but only by RPBE's"}, "clean": {"rev-vdW-DF2": -0.27, "r²SCAN+rVV10": -0.14, "optB88-vdW": -0.33, "RPBE": 1.6}}, "rise_of_the_top_from_the_clean_face_eV": {"rev-vdW-DF2": -0.31, "r²SCAN+rVV10": -0.1, "optB88-vdW": -0.39, "RPBE": -0.09, "range": "0.30 eV, 135% of their mean size (0.29 eV without RPBE)", "signs": "agree"}, "rates": {"about": "By transition-state theory, at kT/h over the highest in free energy of the top and the two sides, with no tunnelling, diffusion or count of equivalent paths. Where two fragments meet, a constant is per site, and is to be multiplied by both coverages. The adsorbate's atoms vibrate harmonically on a rigid slab, with imaginary modes and those under 50 cm⁻¹ raised to that, which understates the entropy of what is loosely bound. They leave out the layer's own vibrations and the entropy of its arrangements. The products apart have no energy here, so no rise to them is counted.", "°C": [200, 300, 400], "forward": {"rev-vdW-DF2_zero_point_change_to_the_top_eV": -0.2, "rev-vdW-DF2_prefactor_over_the_top_at_300_°C_per_s": "1.8e+13", "log10_rate_constant_per_s": {"rev-vdW-DF2": [2.0, 4.0, 5.5], "r²SCAN+rVV10": [2.1, 4.2, 5.6], "optB88-vdW": [0.8, 3.0, 4.6], "RPBE": [-0.2, 2.2, 3.9], "range": [2.3, 2.0, 1.7], "range_without_RPBE": [1.3, 1.2, 1.0]}}, "from_the_gas": {"about": "Of an ideal gas that is trapped at every collision, and then either leaves or takes this step, on 15 sites a nm². It assumes a free way to where the path begins, which may be a ready hole in the layer, so the real chance may be orders of magnitude lower.", "collisions_per_site_and_s_at_10_Pa": [5200.0, 4700.0, 4300.0], "log10_chance_per_collision_if_the_way_in_is_free": {"rev-vdW-DF2": [0.0, 0.0, 0.0], "r²SCAN+rVV10": [-0.7, -1.1, -1.4], "optB88-vdW": [0.0, 0.0, 0.0], "RPBE": [-19.2, -16.5, -14.5], "range": [19.2, 16.5, 14.5], "range_without_RPBE": [0.7, 1.1, 1.4]}}}, "in_rev-vdW-DF2": {"apart": {"Ni(tmeda)Cl2*": "Cl to 1 Al (×2)"}, "along_the_path": {"before": {"eV_against_the_top_on_the_structures_mesh": -1.06, "parting_C22–H25_Å": 1.09, "bonded": "Cl to 1 Al (×2)"}, "top": {"eV_against_the_top_on_the_structures_mesh": 0.0, "parting_C22–H25_Å": 1.54, "bonded": "Cl to 1 Al (×2)"}, "after": {"eV_against_the_top_on_the_structures_mesh": -0.75, "parting_C22–H25_Å": 2.57, "bonded": "H to 1 Ni; Cl to 1 Al (×2)"}}, "at_the_top": {"bonds_to_the_slab_Å": {"Cl26–Al(s)": [2.29], "Cl27–Al(s)": [2.31]}, "own_bonds_Å": {"Ni1–N6": 2.22, "C2–N6": 1.48, "N6–C7": 1.47, "N6–C11": 1.48, "C11–C14": 1.52, "Ni1–N17": 2.02, "C14–N17": 1.47, "N17–C18": 1.47, "Ni1–C22": 1.96, "N17–C22": 1.43, "Ni1–H25": 1.58, "Ni1–Cl26": 2.3, "Ni1–Cl27": 2.35}, "bader_charge_e": -0.57, "bader_charges_e": {"Ni1": 0.66, "C2": 0.31, "N6": -0.94, "C7": 0.3, "C11": 0.32, "C14": 0.33, "N17": -1.01, "C18": 0.33, "C22": 0.23, "Cl26": -0.72, "Cl27": -0.74}, "work_function_eV": {"the_layer_alone": 5.05, "with_it": 3.5}, "moment_of_the_cell_μB": 0.76, "wavenumbers_cm-1": "900i 49 51 58 66 73 84 95 116 124 149 164 181 198 208 223 227 241 249 260 269 283 338 391 426 436 439 451 511 553 564 758 772 889 922 941 996 1010 1032 1037 1042 1082 1102 1113 1147 1153 1207 1235 1253 1271 1306 1325 1357 1392 1403 1415 1420 1428 1429 1434 1439 1445 1447 1452 1459 1513 2876 2881 2888 2918 2947 2974 2978 3003 3006 3008 3012 3048 3051 3051 3063", "to_the_nearest_spectators_Å": ["H23–Cl(l) 2.58", "H23–Cl(l) 2.74", "Cl27–Cl(l) 3.40"], "structure_Å": "Ni1 0.00 0.00 3.18; C2 -0.94 -1.70 5.57; H3 -1.75 -0.96 5.58; H4 -0.81 -2.12 6.58; H5 -1.24 -2.51 4.88; N6 0.31 -1.10 5.09; C7 1.35 -2.14 5.01; H8 1.02 -2.92 4.30; H9 2.29 -1.71 4.64; H10 1.51 -2.61 6.00; C11 0.75 -0.01 5.99; H12 0.71 -0.33 7.05; H13 1.80 0.22 5.75; C14 -0.10 1.23 5.76; H15 0.22 2.05 6.41; H16 -1.16 1.03 5.98; N17 0.02 1.65 4.35; C18 1.02 2.69 4.10; H19 1.17 2.80 3.02; H20 0.69 3.66 4.52; H21 1.98 2.39 4.55; C22 -1.12 1.59 3.48; H23 -1.27 2.51 2.91; H24 -2.05 1.26 3.96; H25 -0.76 0.92 2.15; Cl26 -0.83 -1.95 2.30; Cl27 2.22 -0.11 2.42; Al(s) -0.45 -1.68 0.05; Al(s) 1.93 -0.03 0.13; Cl(l) -0.53 4.73 1.82; Cl(l) -3.66 2.85 1.63; Cl(l) 3.58 2.90 1.63"}}, "notes": ["Each method takes the free molecule at its own lowest spin, with 0 unpaired electrons in rev-vdW-DF2, but 2 in r²SCAN+rVV10 and 2 in RPBE. On the surface they all began from rev-vdW-DF2's spin, so one that favours another may bind it too weakly, by up to several tenths of an eV."], "doubts": ["The barrier to getting through the layer from the gas has no estimate here, and may be what limits this step."], "run_times": ["a search for a fragment's layers with the learned potential PET-MAD (134 atoms): 3,970 s on 16 vCPUs (Intel Xeon).", "anneals by molecular dynamics, and relaxations with a learned potential, and not DFT (122 atoms): 92 s on one shared H100.", "relaxations with a learned potential, and not DFT (122 atoms): 1 s on one shared H100.", "rev-vdW-DF2 relaxation of a slab in our DFT code, 5 runs (122 atoms): 91 to 528 s each on 16 vCPUs (AMD EPYC, Intel Xeon).", "rev-vdW-DF2 single point on a slab in our DFT code, with a search for lower electronic states, 3 runs (122 atoms): 98 to 788 s each on 16 vCPUs (AMD EPYC, Intel Xeon).", "a search for a fragment's poses with the learned potential PET-MAD (139 atoms): 612 s on 16 vCPUs (AMD EPYC).", "a search for a step's saddles with the learned potential PET-MAD, 2 runs (139 to 149 atoms): 2,435 to 4,742 s each on 16 vCPUs (AMD EPYC, Intel Xeon).", "a search for a fragment's poses among spectators with the learned potential PET-MAD (149 atoms): 1,117 s on 16 vCPUs (Intel Xeon).", "rev-vdW-DF2 search for a saddle and its ends in our DFT code, with the learned potential PET-MAD choosing the steps (149 atoms): 3,843 s on 16 vCPUs (AMD EPYC).", "r²SCAN+rVV10 single point on a slab in our DFT code, with a search for lower electronic states (122 atoms): 1,426 s on 16 vCPUs (Intel Xeon).", "optB88-vdW single point on a slab in our DFT code, with a search for lower electronic states (122 atoms): 155 s on 16 vCPUs (Intel Xeon).", "RPBE single point on a slab in our DFT code, with a search for lower electronic states (122 atoms): 144 s on 16 vCPUs (Intel Xeon).", "rev-vdW-DF2 single point on a slab in our DFT code, with a search for lower electronic states (149 atoms): 322 s on 32 vCPUs (AMD EPYC).", "r²SCAN+rVV10 single point on a slab in our DFT code, with a search for lower electronic states (149 atoms): 895 s on 32 vCPUs (Intel Xeon).", "optB88-vdW single point on a slab in our DFT code, with a search for lower electronic states (149 atoms): 376 s on 32 vCPUs (AMD EPYC).", "RPBE single point on a slab in our DFT code, with a search for lower electronic states (149 atoms): 145 s on 32 vCPUs (AMD EPYC).", "rev-vdW-DF2 force constants of an adsorbate by finite differences in our DFT code, 5 runs (149 atoms): 1,659 to 4,865 s each on 16 vCPUs (AMD EPYC, Intel Xeon)."]}